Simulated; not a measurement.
{"material": "amorphous SiO₂/largely crystalline HfO₂ with an oxide layer of 50% Al and 50% La", "family": "dipole layers between amorphous silica and largely crystalline hafnia", "design": {"dopant": "Al", "codopant": "La", "share": 50}, "added_cations_1e14_per_cm2": {"Al": 3.63, "La": 3.63}, "method": "Learned potentials made this structure. NEP89 quenched the two films, and PET-MAD relaxed them, and then, with every mass set to 25 u, melted the middle of the stack at 5000 K, held it at 3200 K for 4.5 ps, cooled it to 1400 K in 9 ps and then to 100 K, and relaxed it. r²SCAN at 500 eV (PAW, Γ point, dipole correction) then relaxed it for up to 12 steps, towards 0.12 eV/Å. Atoms tagged 0 stayed where the potentials put them, and those tagged 2 moved as one body. The undoped stacks' and crystalline oxides' values were calculated beforehand in the DFT code, with the same PAW files. A threshold shift is the vacuum step of a blank, which is the same stack with a layer of HfO₂, less this stack's.", "check_against_measurements": "This method missed its check: for six elements, differences between mean shifts were 0.32 V off, where 0.25 was allowed and predicting no change gives 0.44. That supports a large change's direction, and not its size. The other quantities are unchecked. Measured with Al alone, in other stacks: +40 mV for each 10¹⁴/cm² (Suarez-Segovia et al., IEEE Electron Device Letters), and +0.12 V for 0.56 nm of its oxide (Zheng et al., IEEE Transactions on Electron Devices, 2022).", "limits": "There is no silicon channel, gate metal or fixed charge, and the layer was put at the interface by hand. The potentials have no explicit long-range electrostatics. PET-MAD's energies favour large dipoles more than r²SCAN's do, so it probably exaggerates differences between layers. The slab's free faces can set its gap. The melt's height is fixed by an assumed volume for each oxide, which the added thickness mostly repeats.", "note": "This is one small glass. Its step scatters from glass to glass by 0.6 to 1.2 V, depending on the layer, so only the mean of many is a prediction. A state's shares are as the DFT code divides it among the atoms, and another division would give other shares.", "zero_of_the_shifts": "The blank only adds HfO₂ to HfO₂, which should shift nothing, yet its vacuum step lies 0.26 ± 0.05 V from that of the stack with no layer, for an unknown cause. So the zero of these shifts is unsure by about that much, and those from the blank were mostly more negative than the measured ones.", "threshold_shift_of_all_cells_V": {"mean": -0.405, "standard_error": 0.08, "cells": 128, "mean_from_the_stack_with_no_layer": -0.14}, "r2SCAN": {"vacuum_step_hafnia_less_silica_eV": -2.526, "slab_gap_eV": 3.67, "highest_filled_state_shares": {"Si": 0.03, "O": 0.95, "Hf": 0.0, "La": 0.02, "Al": 0.0}, "lowest_empty_state_shares": {"Si": 0.0, "O": 0.4, "Hf": 0.59, "La": 0.0, "Al": 0.0}, "threshold_shift_V": 0.124, "largest_force_left_eV_per_angstrom": 0.108, "dopants": {"Al": {"effective_coordination_number": 4.37, "oxygen_bond_angstrom": 1.8, "share_of_its_oxygens_on_Si": 0.35, "share_of_its_oxygens_on_Hf": 0.76}, "La": {"effective_coordination_number": 4.78, "oxygen_bond_angstrom": 2.426, "share_of_its_oxygens_on_Si": 0.76, "share_of_its_oxygens_on_Hf": 0.29}}, "Si_O_Si_bridges": 38, "oxygens_on_one_Si": 20, "O_O_bonds": 0}, "structure_from_the_learned_potentials": {"cell_angstrom": [10.5, 10.5, 29.0], "elements": "Si O O O O O Si Si Si O O Si O O O O Si O Si O O Si Si O O O Si O O Si O O Si Si O Si O Si O O Si Si Si O O O O O Si O O O O O O O O O Si O O O Si O Si O Si O O O Si O Hf Hf Hf O O O O O O O O O O O O Hf Hf Hf O O Hf Hf Hf O Hf Hf O Hf Hf O O O O O Hf O O O Hf Hf O Hf O O O Hf O Hf O O O O O O O O Hf O O O O O O Hf Hf Hf O Hf O O O O La Al O O La O O O Al O La O La O O Al Al O O O", "tags": "11100010111010010101100000010100011110001100100101010010101101101001010122221122211221111112112221212121112211112111221221111222221221212221112211111111111111111111", "positions_angstrom": [[7.872, 5.215, 11.041], [9.014, 5.258, 9.817], [4.234, 0.023, 9.908], [1.648, 9.165, 5.579], [3.771, 7.743, 5.201], [7.476, 1.032, 5.842], [4.471, 3.127, 14.767], [8.667, 5.42, 8.256], [8.147, 6.044, 16.031], [1.263, 4.629, 13.804], [3.768, 5.135, 11.307], [5.131, 8.196, 5.988], [1.492, 0.05, 17.907], [7.151, 5.95, 8.136], [3.136, 3.356, 7.145], [4.603, 3.866, 13.358], [9.757, 3.975, 6.233], [6.844, 4.026, 10.481], [4.71, 3.02, 7.117], [4.229, 7.7, 14.7], [1.697, 4.241, 9.361], [0.182, 9.459, 6.195], [2.316, 7.725, 5.898], [6.136, 0.165, 7.865], [9.752, 8.157, 5.858], [8.655, 4.036, 7.422], [6.038, 0.501, 6.305], [0.413, 8.666, 12.345], [9.465, 2.635, 5.428], [2.918, 6.516, 11.181], [4.958, 1.707, 6.179], [1.26, 6.576, 5.478], [10.224, 6.617, 6.043], [4.314, 8.482, 13.248], [2.91, 2.518, 14.701], [5.933, 2.728, 10.066], [8.124, 6.518, 17.585], [5.891, 5.716, 7.147], [1.317, 1.88, 8.446], [0.708, 3.971, 6.95], [5.793, 10.48, 9.455], [3.797, 3.638, 11.936], [0.189, 0.71, 8.605], [9.818, 6.382, 7.615], [5.788, 8.435, 12.542], [0.458, 9.828, 7.771], [9.933, 0.17, 5.48], [6.637, 1.266, 10.108], [9.016, 1.282, 6.196], [2.405, 2.798, 11.94], [6.062, 6.858, 5.973], [0.341, 0.378, 10.161], [9.345, 1.273, 7.816], [4.539, 5.926, 8.038], [3.403, 7.384, 9.885], [2.402, 7.455, 7.508], [7.177, 6.706, 11.133], [9.585, 5.311, 5.305], [9.654, 9.646, 12.535], [1.37, 6.18, 11.487], [4.741, 8.423, 7.559], [8.892, 7.159, 15.111], [1.56, 3.521, 14.931], [5.104, 2.772, 8.661], [6.939, 8.317, 11.366], [5.697, 9.625, 5.482], [1.774, 3.389, 8.015], [8.821, 4.828, 12.258], [5.662, 4.224, 6.547], [4.76, 2.621, 11.163], [3.788, 7.325, 8.315], [6.432, 9.071, 10.024], [4.346, 4.55, 23.359], [7.847, 9.803, 23.377], [6.096, 1.886, 22.262], [7.846, 0.771, 21.984], [3.365, 2.036, 17.27], [9.81, 10.049, 19.873], [6.098, 8.508, 23.746], [4.348, 3.297, 21.774], [7.85, 8.552, 21.791], [8.642, 1.266, 15.447], [4.522, 4.259, 15.934], [6.094, 5.698, 23.791], [6.093, 0.452, 23.798], [2.153, 1.736, 20.063], [3.822, 3.568, 19.08], [1.959, 6.603, 18.316], [4.136, 1.453, 19.073], [4.796, 6.536, 16.162], [5.975, 6.9, 20.113], [4.346, 0.77, 21.977], [5.028, 8.684, 19.339], [1.253, 10.122, 19.835], [4.346, 9.804, 23.374], [0.846, 0.771, 21.977], [0.846, 4.552, 23.364], [7.686, 2.822, 19.593], [4.349, 8.55, 21.79], [6.701, 0.823, 16.329], [7.845, 4.55, 23.362], [9.487, 2.079, 20.231], [2.596, 0.454, 23.795], [1.427, 7.379, 16.431], [9.062, 9.273, 16.924], [3.208, 6.898, 19.971], [2.598, 7.14, 22.271], [9.593, 3.258, 23.737], [6.429, 4.517, 19.5], [3.54, 10.034, 19.626], [4.529, 5.232, 19.883], [9.356, 2.833, 16.496], [9.599, 8.511, 23.747], [7.938, 5.998, 19.424], [9.074, 4.39, 19.357], [5.266, 0.399, 17.668], [7.847, 6.026, 21.979], [9.596, 1.889, 22.266], [1.216, 5.027, 19.101], [9.598, 7.141, 22.272], [2.598, 5.699, 23.792], [5.406, 1.844, 15.136], [6.71, 9.562, 15.535], [9.168, 7.382, 20.144], [3.757, 5.623, 17.805], [2.598, 3.259, 23.729], [0.842, 3.298, 21.78], [9.598, 0.454, 23.799], [2.596, 1.887, 22.26], [7.846, 3.298, 21.777], [7.682, 2.261, 17.639], [9.596, 5.699, 23.792], [0.848, 6.023, 21.978], [1.092, 8.276, 18.905], [0.847, 8.549, 21.79], [0.474, 9.106, 17.01], [0.846, 9.805, 23.373], [6.097, 7.141, 22.27], [6.095, 3.256, 23.731], [0.565, 3.235, 19.593], [4.737, 7.974, 17.527], [6.581, 6.084, 15.631], [4.348, 6.023, 21.973], [2.596, 8.511, 23.744], [3.241, 0.247, 15.809], [8.282, 8.824, 15.421], [8.864, 4.622, 15.886], [9.208, 9.554, 14.141], [0.764, 6.963, 13.776], [10.205, 0.696, 12.731], [0.325, 2.424, 14.993], [8.319, 9.096, 11.773], [8.426, 9.049, 20.081], [0.964, 10.204, 15.327], [0.433, 4.072, 11.273], [5.966, 1.842, 20.097], [2.432, 0.394, 11.222], [3.655, 9.952, 13.409], [1.852, 4.238, 16.359], [10.14, 0.695, 14.526], [3.33, 3.834, 17.302], [6.858, 9.332, 19.398], [3.238, 7.55, 12.418], [0.184, 2.525, 17.84]]}, "structure_after_r2SCAN": {"cell_angstrom": [10.5, 10.5, 29.0], "elements": "Si O O O O O Si Si Si O O Si O O O O Si O Si O O Si Si O O O Si O O Si O O Si Si O Si O Si O O Si Si Si O O O O O Si O O O O O O O O O Si O O O Si O Si O Si O O O Si O Hf Hf Hf O O O O O O O O O O O O Hf Hf Hf O O Hf Hf Hf O Hf Hf O Hf Hf O O O O O Hf O O O Hf Hf O Hf O O O Hf O Hf O O O O O O O O Hf O O O O O O Hf Hf Hf O Hf O O O O La Al O O La O O O Al O La O La O O Al Al O O O", "tags": "11100010111010010101100000010100011110001100100101010010101101101001010122221122211221111112112221212121112211112111221221111222221221212221112211111111111111111111", "positions_angstrom": [[7.802, 5.292, 11.032], [8.965, 5.26, 9.831], [4.158, 0.085, 9.819], [1.648, 9.165, 5.579], [3.771, 7.743, 5.201], [7.476, 1.032, 5.842], [4.1, 3.108, 14.834], [8.667, 5.42, 8.256], [7.583, 6.036, 15.992], [0.954, 4.543, 13.705], [3.609, 5.175, 11.41], [5.131, 8.196, 5.988], [1.192, 0.07, 17.893], [7.151, 5.95, 8.136], [3.136, 3.356, 7.145], [4.385, 3.797, 13.427], [9.757, 3.975, 6.233], [6.859, 4.01, 10.554], [4.71, 3.02, 7.117], [3.899, 7.824, 14.673], [1.721, 4.24, 9.358], [0.182, 9.459, 6.195], [2.316, 7.725, 5.898], [6.136, 0.165, 7.865], [9.752, 8.157, 5.858], [8.655, 4.036, 7.422], [6.038, 0.501, 6.305], [0.052, 8.628, 12.359], [9.465, 2.635, 5.428], [2.728, 6.53, 11.161], [4.958, 1.707, 6.179], [1.26, 6.576, 5.478], [10.224, 6.617, 6.043], [4.034, 8.517, 13.196], [2.542, 2.504, 14.694], [5.898, 2.744, 10.087], [7.487, 6.542, 17.534], [5.891, 5.716, 7.147], [1.317, 1.88, 8.446], [0.708, 3.971, 6.95], [5.726, 10.504, 9.431], [3.686, 3.653, 11.95], [0.189, 0.71, 8.605], [9.818, 6.382, 7.615], [5.519, 8.401, 12.513], [0.458, 9.828, 7.771], [9.933, 0.17, 5.48], [6.562, 1.262, 10.151], [9.016, 1.282, 6.196], [2.322, 2.77, 11.889], [6.062, 6.858, 5.973], [0.287, 0.44, 10.174], [9.345, 1.273, 7.816], [4.539, 5.926, 8.038], [3.334, 7.332, 9.868], [2.402, 7.455, 7.508], [7.018, 6.724, 11.102], [9.585, 5.311, 5.305], [9.352, 9.661, 12.597], [1.174, 6.13, 11.365], [4.741, 8.423, 7.559], [8.341, 7.145, 15.08], [1.188, 3.502, 14.9], [5.104, 2.772, 8.661], [6.693, 8.319, 11.368], [5.697, 9.625, 5.482], [1.774, 3.389, 8.015], [8.806, 5.12, 12.286], [5.662, 4.224, 6.547], [4.712, 2.713, 11.166], [3.788, 7.325, 8.315], [6.266, 9.061, 10.001], [3.902, 4.619, 23.34], [7.402, 9.871, 23.359], [5.652, 1.954, 22.244], [7.402, 0.839, 21.966], [3.051, 2.08, 17.263], [9.455, 10.144, 19.929], [5.653, 8.577, 23.728], [3.903, 3.366, 21.756], [7.405, 8.62, 21.773], [8.263, 1.257, 15.498], [4.08, 4.274, 15.967], [5.65, 5.766, 23.773], [5.648, 0.52, 23.78], [1.73, 1.785, 20.05], [3.337, 3.65, 19.098], [1.475, 6.625, 18.319], [3.683, 1.524, 19.082], [4.299, 6.551, 16.097], [5.494, 7.06, 20.046], [3.902, 0.838, 21.958], [4.77, 8.929, 19.111], [0.891, 10.139, 19.803], [3.901, 9.873, 23.355], [0.401, 0.84, 21.959], [0.402, 4.62, 23.346], [7.232, 2.921, 19.58], [3.904, 8.618, 21.772], [6.342, 0.82, 16.414], [7.4, 4.618, 23.344], [9.02, 2.168, 20.216], [2.152, 0.523, 23.776], [1.121, 7.426, 16.436], [8.764, 9.214, 16.951], [2.591, 6.818, 20.05], [2.153, 7.209, 22.253], [9.148, 3.327, 23.719], [5.96, 4.61, 19.563], [3.17, 10.082, 19.635], [4.054, 5.338, 19.868], [8.942, 2.866, 16.495], [9.155, 8.579, 23.729], [7.438, 6.091, 19.398], [8.572, 4.477, 19.289], [4.86, 0.295, 17.752], [7.402, 6.094, 21.96], [9.151, 1.957, 22.248], [0.661, 5.032, 18.976], [9.153, 7.21, 22.254], [2.154, 5.767, 23.774], [5.028, 1.831, 15.246], [6.377, 9.588, 15.589], [8.74, 7.422, 20.12], [3.297, 5.697, 17.814], [2.153, 3.327, 23.711], [0.397, 3.367, 21.762], [9.153, 0.522, 23.78], [2.152, 1.956, 22.242], [7.401, 3.367, 21.759], [7.264, 2.304, 17.646], [9.152, 5.767, 23.774], [0.403, 6.092, 21.96], [0.64, 8.331, 18.867], [0.402, 8.617, 21.772], [0.18, 9.147, 16.931], [0.402, 9.874, 23.355], [5.652, 7.209, 22.252], [5.65, 3.325, 23.713], [0.117, 3.256, 19.564], [4.407, 7.983, 17.446], [6.045, 6.013, 15.518], [3.903, 6.092, 21.955], [2.152, 8.579, 23.726], [2.921, 0.216, 15.75], [7.936, 8.841, 15.46], [8.376, 4.647, 15.886], [8.941, 9.54, 14.22], [-0.124, 6.671, 13.45], [9.812, 0.724, 12.754], [-0.102, 2.478, 14.978], [8.012, 9.122, 11.856], [8.099, 9.112, 20.057], [0.665, 10.362, 15.325], [0.388, 3.939, 11.138], [5.516, 1.912, 20.076], [2.41, 0.386, 11.17], [3.46, 10.031, 13.326], [1.431, 4.228, 16.326], [9.775, 0.748, 14.542], [2.887, 3.878, 17.319], [6.624, 9.456, 19.267], [2.975, 7.65, 12.32], [-0.245, 2.5, 17.834]]}, "run_times": ["melt and quench of 2 cells with the learned potential PET-MAD, 64 runs (164 atoms): 2,289 to 4,539 s each on 4 vCPUs (AMD EPYC, Intel Xeon).", "r²SCAN relaxation, 128 runs (164 atoms): 127 to 995 s each on 16 vCPUs (AMD EPYC, Intel Xeon).", "HSE06 single point, 4 runs (164 atoms): 463 to 758 s each on 16 vCPUs (AMD EPYC)."]}